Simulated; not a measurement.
{"what": "Modifying a surface, as before an etch: added HBr, on bare GaN(10-10)", "coverage": "3 HBr molecules in the cell, which is 3.0 per nm², or 1/2 for each (1×1) cell of the unreconstructed face", "series": "The coverage changes, through 1, 2, 3, 4, 6 and 9 in the cell.", "method": "Plane-wave PAW DFT in our DFT code, with a smooth cutoff centred on 570 eV, a Γ-centred 2×2 mesh, a dipole correction, and Gaussian smearing of 0.02 eV, extrapolated to zero. Slabs and gases were relaxed in r²SCAN+rVV10. RPBE, rev-vdW-DF2 and HSE06 are single points on the r²SCAN+rVV10 structures and lattice, and of those only rev-vdW-DF2 has dispersion. The cell keeps the untreated lattice, so a modified layer can be strained. Energies have no zero-point, thermal or spin–orbit terms, and none is a barrier. Each slab's energy had a search for lower electronic states, spin-polarised ones included (a lighter one in HSE06). Each gas is the lowest of a few shapes, in each functional's own lowest spin, which needn't be the measured ground state.", "starting_surface": "Ga₄₈N₄₈, over 98.6 Å². The slab was cut from the bulk crystal, with 4 bilayers and a bare, relaxed back. The lowest 2 are held.", "search": "Basin hopping with short anneals, on the learned potentials PET-MAD-XS and PET-MAD-S (1.6), which have no spin, tried 8,360 structures, with the added atoms on the surface, in its bonds and beneath it. The lowest structures on like materials and with other added elements were also tried here, first on a learned potential. The surface's own atoms could move, but none was added or lost. A structure didn't count if a molecule had come off (but for a hydride that hydrogen bonds hold), if two like added atoms had bonded, if one lay among the held atoms, or if it stood over 6 Å above the starting top. DFT calculated 16 of them and relaxed 6, with PET-MAD-S choosing the optimiser's steps. The lowest in this cell needn't be the real surface's form, nor one that it can reach.", "known_errors": "This surface's values haven't been checked against measurements. On elemental metals, r²SCAN+rVV10 overbound 14 measured adatoms by a mean 12% of their bonds (0.41 eV), and RPBE erred by 5%. Against nine measured enthalpies of reactions among main-group gases, the bare electronic energies were off by a mean 2% (0.16 eV) in r²SCAN+rVV10, 8% in RPBE, 5% in rev-vdW-DF2 and 2% in HSE06. Against four of tungsten's fluorides, which also lack spin–orbit coupling, r²SCAN+rVV10 overbound by a mean 7% (0.9 eV). Removal energies haven't been checked against measurements, and aren't etch rates. They can jump by several eV between coverages, with how well the hole heals. Of about 1,600 whose remaining atoms another calculation also reached, a fifth were over 10% lower with the rest in its lowest known form. RPBE's removal energies can be far below the others'. In one test each on Si, TiN and HfO₂, relaxing the slabs in RPBE at its own volume raised them by 1, 5 and 19% (up to 0.65 eV), which closed under a fifth of that difference. A second search, twice as hard and from another seed, ended over 0.05 eV a cell above or below the first in 3 of 78 plain overlayers, and in 33 of 76 rebuilt layers. Those 33 differed by a median 3% of the mean reaction energy (0.04 eV), and four by over 10%. On the same structures and one k-point, VASP differed from our DFT code by a mean 0.7% in both 173 reaction energies (0.01 eV) and 100 removal energies (0.03 eV).", "lowest_structure_in_r²SCAN+rVV10": "The added atoms lie on the surface, and break none of its back bonds. Still whole: 0 of the 3 HBr.", "reaction_energies_eV (negative is downhill)": [{"reaction": "HBr(g) → HBr(surface, split or whole)", "mean_from_the_starting_surface": {"r²SCAN+rVV10": -3.35, "RPBE": -2.63, "rev-vdW-DF2": -3.07, "HSE06": -3.1}, "methods_on_its_sign": "they agree", "mean_from_2_to_3_in_the_cell": {"r²SCAN+rVV10": -3.11, "RPBE": -2.37, "rev-vdW-DF2": -2.85, "HSE06": -2.83}}], "taking_off_an_atom": {"about": "The energy to take one atom of the surface into the gas, alone or with ligands from within 5 Å. PET-MAD-S ranked up to 12 unlike atoms that have enough within that reach, mostly with only their own and the nearest others, and DFT relaxed what the easiest of those left behind. That had no further search, so each value is an upper bound on its reaction's energy in this cell. A lone atom was taken from a modified site. Bonds and moves are net changes, since a like atom can drop into the hole. Only these products were tried.", "from_this_surface": [{"leaves_as": "GaBr₃(g)", "its_unpaired_electrons_in_r²SCAN+rVV10": 0, "energy_eV": {"r²SCAN+rVV10": 8.44, "RPBE": 6.08, "rev-vdW-DF2": 7.63, "HSE06": 7.55}, "methods_on_the_sign": "they agree", "bonds_cut": {"Ga–N": 4, "Ga–Br": 3}, "its_ligands": "It had none of its 3 ligands, and took 3 from other atoms.", "atoms_tried": 2, "largest_move_of_the_rest_Å": 1.37, "with_the_rest_in_its_lowest_known_form": {"about": "Another calculation reached a lower structure of the remaining atoms, by taking GaF₃ off the surface with added HF (3 in the cell). Getting there from this one may take several hops, which weren't calculated.", "energy_eV": {"r²SCAN+rVV10": 6.84, "RPBE": 4.62, "rev-vdW-DF2": 6.13, "HSE06": 5.94}}}, {"leaves_as": "NH₃(g)", "its_unpaired_electrons_in_r²SCAN+rVV10": 0, "energy_eV": {"r²SCAN+rVV10": 5.86, "RPBE": 4.43, "rev-vdW-DF2": 5.33, "HSE06": 5.54}, "methods_on_the_sign": "they agree", "bonds_cut": {"Ga–N": 3, "N–H": 2}, "net_bonds_gained_by_the_rest": {"Ga–N": 1, "Ga–Br": 1}, "its_ligands": "It had 1 of its 3 ligands, and took 2 from other atoms.", "atoms_tried": 3, "largest_move_of_the_rest_Å": 1.1, "with_the_rest_in_its_lowest_known_form": {"about": "Another calculation reached a lower structure of the remaining atoms, as the surface with N replaced by 3 Br (1 in the cell). Getting there from this one may take several hops, which weren't calculated.", "energy_eV": {"r²SCAN+rVV10": 5.29, "RPBE": 4.42, "rev-vdW-DF2": 4.95, "HSE06": 5.05}}}]}, "the_modified_layer": {"about": "All in r²SCAN+rVV10, as means over each group. For the surface's own atoms, two numbers are the values before and after the modification. Bonds are judged by distance. A back bond joins two of the starting surface's atoms, other than H and terminal groups, and counts as broken once it's 25% longer or another atom has gone into it. ICOHP (more negative for a stronger covalent bond, and not a bond energy) and the bond order ICOBI come from our DFT code's own, still provisional projection, and compare only between bonds of the same elements. Bader's charges are left out where their basins are in doubt. Löwdin's depend on the projection, and show only trends.", "added_atoms": [{"atoms": "3 Br, bonded to 1 Ga", "height_over_those_Å": 2.22, "Bader_charge_e": -0.57, "Löwdin_charge_e": -0.21, "Br–Ga": {"length_Å": 2.322, "ICOHP_eV": -6.4, "ICOBI": 0.89}}, {"atoms": "3 H, bonded to 1 N", "height_over_those_Å": 0.97, "Bader_charge_e": 0.4, "Löwdin_charge_e": 0.32, "H–N": {"length_Å": 1.023, "ICOHP_eV": -8.61, "ICOBI": 0.84}}], "lowest_and_highest_added_atom_over_the_starting_top_Å": [0.92, 2.3], "mean_distance_to_the_nearest_like_added_atom_Å": {"H": 3.85, "Br": 4.37}, "the_surface's_atoms": [{"atoms": "3 Ga, bonded to 1 Br of the added atoms", "rise_Å": 0.3, "Bader_charge_e": [1.55, 1.62], "change_of_Löwdin_charge_e": -0.14, "back_bonds_an_atom": {"before": 3.0, "kept": 3.0}, "kept_back_bonds": {"to": "N", "length_Å": [1.867, 1.941], "ICOHP_eV": [-6.69, -5.48], "ICOBI": [0.85, 0.649]}}, {"atoms": "3 N, bonded to 1 H of the added atoms", "rise_Å": -0.04, "Bader_charge_e": [-1.59, -1.5], "change_of_Löwdin_charge_e": 0.05, "back_bonds_an_atom": {"before": 3.0, "kept": 3.0}, "kept_back_bonds": {"to": "Ga", "length_Å": [1.858, 1.938], "ICOHP_eV": [-7.05, -5.6], "ICOBI": [0.867, 0.645]}}], "broken_back_bonds_in_the_cell": 0}, "levels_eV": {"about": "The edges are the highest filled and lowest empty levels on the mesh, from the vacuum over the top face. The whole slab's are often states of its untreated back, so the upper half's take only levels with a third or more of their weight above about the starting slab's middle, and can jump by 1 eV or more as a level crosses that share. They are a thin slab's, which may be surface states, and aren't the bulk's ionisation energy or electron affinity.", "edges": {"r²SCAN+rVV10": {"before": {"whole_slab": [-5.87, -3.91], "upper_half": [-5.87, -3.91]}, "after": {"whole_slab": [-6.86, -4.76], "upper_half": [-6.86, -3.97]}}, "HSE06": {"before": {"whole_slab": [-6.27, -3.46], "upper_half": [-6.27, -3.46]}, "after": {"whole_slab": [-7.38, -4.43], "upper_half": [-7.38, -3.64]}}}, "rise_of_the_vacuum_level_over_the_held_atoms'_potential": {"r²SCAN+rVV10": 0.99, "RPBE": 1.02, "rev-vdW-DF2": 0.88, "HSE06": 1.11}}, "other_structures": {"others_that_r²SCAN+rVV10_relaxed_to_within_0.01_to_0.2_eV_a_cell": 0, "some_with_other_sites_or_bonds (which needn't be the next lowest)": [{"r²SCAN+rVV10_energy_above_this_one_eV_a_cell": 0.41, "added_atoms": "3 H bonded to 1 N; 2 Br bonded to 2 Ga; 1 Br bonded to 1 Ga. Broken bonds of the surface's own: 0."}, {"r²SCAN+rVV10_energy_above_this_one_eV_a_cell": 1.24, "added_atoms": "3 H bonded to 1 N; 2 Br bonded to 1 Ga; 1 Br bonded to 2 Ga. Broken bonds of the surface's own: 1."}]}, "structure": {"about": "Relaxed in r²SCAN+rVV10, in Cartesian Å, and without its 48 deepest atoms.", "cell": [[10.845, 0.0, 0.0], [-4.937, 9.095, 0.0], [0.0, 0.0, 29.0]], "added": ["Br 5.58 5.45 13.43", "Br 0.35 2.37 13.39", "Br -1.69 7.19 13.39", "H 4.68 8.02 12.08", "H -0.91 5.02 12.06", "H 1.56 0.47 12.05"], "others": ["Ga 5.74 6.03 11.20", "Ga -2.29 7.58 11.17", "Ga 0.15 3.04 11.17", "N 2.03 6.25 11.12", "N 4.49 1.70 11.11", "N 4.83 7.77 11.10", "N -0.76 4.73 11.09", "N 1.71 0.17 11.09", "N 7.29 3.23 11.08", "Ga 2.90 4.66 10.92", "Ga 5.34 0.12 10.90", "Ga 8.15 1.66 10.86", "Ga 5.58 3.03 10.34", "N 7.43 6.27 10.28", "Ga 3.09 7.54 10.28", "Ga 0.36 6.08 10.27", "Ga 8.34 4.55 10.27", "Ga 2.83 1.54 10.27", "N 7.13 0.17 10.26", "N 1.85 3.22 10.25", "Ga 0.00 0.01 10.22", "N -0.91 1.71 10.22", "N 4.66 4.75 10.22", "N -0.61 7.76 10.21", "Ga 7.14 6.82 8.42", "N 6.21 8.53 8.40", "N 3.43 7.03 8.40", "N 0.62 5.51 8.40", "N -2.16 4.01 8.40", "N 5.88 2.48 8.40", "N 3.08 0.96 8.40", "Ga 1.54 3.80 8.38", "Ga 4.36 5.31 8.37", "Ga -0.93 8.34 8.36", "Ga -1.23 2.31 8.36", "Ga 6.80 0.78 8.35", "Ga 6.98 3.79 7.51", "Ga 4.18 2.28 7.50", "Ga 1.72 6.82 7.50", "Ga 4.51 8.34 7.49", "Ga -1.08 5.32 7.49", "Ga 1.39 0.76 7.49", "N 8.52 0.97 7.48", "N 3.25 4.00 7.48", "N 0.78 8.53 7.48", "N -2.02 7.02 7.48", "N 6.06 5.51 7.48", "N 0.47 2.47 7.48"]}, "run_times": ["r²SCAN+rVV10 relaxation of the starting surface in our DFT code, with other functionals' single points (96 atoms): 776 s on 16 vCPUs (AMD EPYC).", "r²SCAN+rVV10 relaxations of a gas in our DFT code, with other functionals' single points, 3 runs (2 to 4 atoms): 56 to 320 s each on 8 vCPUs (AMD EPYC, Intel Xeon).", "relaxations with the treatment undone, on the learned potential PET-MAD-S (1.6): 32 s on 16 vCPUs (AMD EPYC 9755).", "HSE06 single points in our DFT code, from r²SCAN+rVV10's states, 2 runs (96 to 102 atoms): 29 to 78 s each on one H100.", "basin hopping on the learned potentials PET-MAD-XS and PET-MAD-S (1.6), 2 runs (102 atoms): 1,268 to 1,642 s each on 16 vCPUs (AMD EPYC).", "r²SCAN+rVV10 relaxations of a coverage's candidates in our DFT code, with other functionals' single points (102 atoms): 2,324 s on 16 vCPUs (Intel Xeon).", "relaxations with a learned potential, and not DFT, 2 runs (102 atoms): 1 s each on one shared H100.", "r²SCAN+rVV10 relaxations of the surfaces that products leave behind, in our DFT code, with other functionals' single points (98 atoms): 1,679 s on 16 vCPUs (Intel Xeon)."]}